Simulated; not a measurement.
{"formula": "Cr4Mn2Ga3N3", "space_group": "C2/c", "property": "Bader charges", "method": {"name": "r²SCAN, with Bader's analysis of the density", "program": "our DFT code", "known_error": "In our tests on over 100 crystals, our DFT code's and VASP's mean charges of an element differed by 0.01 e in the median, and by about 0.3 e at most, in perchlorates, where our DFT code's match a calculation with all the electrons."}, "notes": ["A Bader charge is not an oxidation state: in a salt it's usually smaller, and in an alloy it also counts how the atoms share the space.", "Our own script averages the atoms' charges, and gives any maximum of the density on a bond between two like atoms of a non-metal or metalloid to those atoms.", "Electrons between the atoms, as in an electride, count as an atom's unless the density has a maximum there.", "The remaining notes are on the crystal's structure and ground state.", "r²SCAN can give a metal moments that are too large, or that the real one lacks, and can choose the wrong order."], "values": {"mean_charges_e": {"Cr": 1.1, "Mn": 0.94, "Ga": -0.51, "N": -1.59}, "mean_basin_volumes_Å3": {"Cr": 9.7, "Mn": 10.6, "Ga": 17.3, "N": 9.9}}, "structure": {"cell": {"a": 8.699, "b": 5.063, "c": 13.185, "beta": 102.73}, "sites": [["Cr", "8f", 0.1107, 0.0852, 0.0832], ["Cr", "8f", 0.2233, 0.0828, 0.4166], ["Mn", "8f", 0.049, 0.418, 0.9013], ["Ga", "4e", 0, 0.9454, 0.25], ["Ga", "8f", 0.1812, 0.4023, 0.25], ["N", "4c", 0.25, 0.25, 0], ["N", "8f", 0.0834, 0.2496, 0.5001]], "relaxed_in": "r²SCAN", "starting_structure": "a calculated one from the Open Quantum Materials Database"}, "ground_state": {"method": "r²SCAN", "program": "our DFT code", "energy_above_hull_meV_per_atom": 50, "magnetic_order": "antiferromagnetic"}, "run_times": {"this_property": ["Our DFT code, r²SCAN single point with Bader charges (24 atoms, 300 k-points, spin-polarised): 2.0 min on 16 vCPUs (AMD EPYC)."]}}